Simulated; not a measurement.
{"formula": "Sr2AgZn7", "space_group": "P-4m2", "property": "surface energy and work function", "of": {"face": "(0 0 1)", "terminations": ["Zn, with 2 Zn at 1.33 Å beneath it as cut", "Sr, with Zn at 1.27 Å and AgZn at 2.70 Å beneath it as cut"]}, "method": {"name": "r²SCAN on a slab", "program": "dft", "known_error": "In our r²SCAN tests, work functions were 0.2 eV too low on average and up to 0.7 (37 faces of 16 crystals), and five elements' mean surface energies within 21% of measurement; compounds' are untested."}, "notes": ["The surface stress is rough: in our test on one face of a metal, it went from 0.8 to 1.9 N/m with the mesh and the thickness.", "The cut breaks 41.7 Sr–Zn (3.35 to 3.41 Å) and 5.2 Zn–Zn (2.55 Å) bonds per nm², for the two new faces together.", "The slab's two sides differ, so its energy and stress are their means, and any pair of numbers is in the order of the terminations.", "The slab is bare and stoichiometric. A learned potential (PET-OMat) chose its cut and starting positions, from which r²SCAN relaxed it, with its middle held. A reconstruction may have been missed, and no other thickness was tried."], "structure": {"cell": {"a": 4.382, "c": 10.637}, "sites": [["Sr", "2g", 0, 0.5, 0.2541], ["Ag", "1a", 0, 0, 0], ["Zn", "1b", 0.5, 0.5, 0], ["Zn", "1c", 0.5, 0.5, 0.5], ["Zn", "1d", 0, 0, 0.5], ["Zn", "2g", 0, 0.5, 0.6253], ["Zn", "2g", 0, 0.5, 0.8655]], "relaxed_in": "r²SCAN", "starting_structure": "a calculated one from the Alexandria database", "slab": {"atoms": 10, "thickness_A": 10.6, "surface_cell": {"a": 4.38, "b": 4.38, "gamma": 90.0}}}, "values": {"mean_surface_energy_J_per_m2": 1.0, "work_function_eV": [4.1, 2.25], "mean_tensile_surface_stress_averaged_over_directions_N_per_m": -0.3, "outer_atoms_move_out_from_slab_middle_A": [{"Zn": -0.2}, {"Sr": -0.23}]}, "ground_state": {"method": "r²SCAN", "program": "dft", "energy_above_hull_meV_per_atom": 38, "magnetic_order": "none"}, "notes_on_the_results": {"notes": ["Another cut of this face gives 0.96 J/m², as the mean of its two sides."]}, "run_times": {"this_property": ["The learned potential PET-OMat, first guess at the structure, which DFT may not use (10 atoms): 10 s on 4 vCPUs (AMD EPYC).", "The learned potential PET-OMat, screening and relaxations of candidate slabs, 3 runs (at most 112 atoms): from 31 s (1 face) to 5.1 min (13 faces) on 16 vCPUs (AMD EPYC), summing to 6.3 min.", "r²SCAN relaxation in a fixed cell, 4 runs (cell with vacuum): from 16 s (10 atoms, 81 k-points, 4 steps) to 58 s (40 atoms, 18 k-points, 5 steps) on 16 vCPUs, summing to 2.4 min.", "r²SCAN single point, 5 runs: from 13 s (10 atoms, 1,183 k-points) to 72 s (30 atoms, 78 k-points, cell with vacuum) on 16 vCPUs, summing to 4.2 min.", "r²SCAN single point, 2 runs (10 atoms, 169 k-points, cell with vacuum): 40 to 44 s each on 4 vCPUs (AMD EPYC).", "Together these used 3.5 vCPU-hours.", "These runs were for 4 cuts of its faces together."]}}